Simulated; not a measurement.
{"formula": "RbZn2(BO3)Br2", "space_group": "R32", "property": "orbital make-up of the electronic states", "method": {"name": "r²SCAN, with Löwdin's projections of the states", "program": "our DFT code", "known_error": "In our tests on 61 crystals, our DFT code and VASP agreed within 0.05 eV on a centre and 1 point on a share nine times in ten, but another choice of orbitals often changes a share by 10 to 60% of itself, and typically moves a centre by 0.1 eV, or by 0.3 for an early metal's d and 0.7 for a metal's p."}, "notes": ["Our DFT code projects the states on free atoms' orbitals, made orthogonal by Löwdin's method, and our own script averages over energy, so counts and shares are approximate.", "A shell's centre is the mean energy of the middle 80% of its filled states, over all its element's atoms, and its marks are the means around their 10% and 90% points. Its count includes its share of the bonds, so a formally empty shell has one too.", "What a shell has below the lowest energy that is counted, as in the 2s bands of N, O and F, is left out, so its count can be short.", "In our tests against measurement (in arXiv:1505.05245 and arXiv:2007.11150), r²SCAN put the d states of Zn and Cd 1.6 to 3.2 eV too high.", "Energies are from the valence-band top, and states are counted down to −12 eV, or −17 for Rb 4p and Zn 3d. A shell may have gaps between its marks, so its centre is a mean and needn't be a level. Weight in a distant band can pull a mark far out, and the centre too.", "The shares of the highest filled and the lowest empty state are means over any states that are degenerate with them. Those within 0.3 eV can differ, since a flatter band nearby can outweigh that state.", "These states are calculated without spin–orbit coupling, which would split Br 4p and Rb 4p.", "The remaining notes are on the crystal's structure and ground state.", "The gap in r²SCAN is typically 20 to 30% too narrow, by our tests."], "caution": "Some of these results are doubtful; see the notes after them.", "values": {"filled_shells": {"Rb 4p": {"electrons_per_atom": 6.0, "centre_eV": -8.92, "lower_mark_eV": -9.0, "upper_mark_eV": -8.9}, "Zn 3d": {"electrons_per_atom": 10.0, "centre_eV": -4.17, "lower_mark_eV": -5.3, "upper_mark_eV": -2.1}, "B 2p": {"electrons_per_atom": 1.0, "centre_eV": -4.38, "lower_mark_eV": -6.2, "upper_mark_eV": -2.0}, "O 2p": {"electrons_per_atom": 5.2, "centre_eV": -3.01, "lower_mark_eV": -6.5, "upper_mark_eV": -0.4}, "Br 4p": {"electrons_per_atom": 5.7, "centre_eV": -0.8, "lower_mark_eV": -2.5, "upper_mark_eV": -0.3}}, "shares_within_0.3_eV_of_the_valence_band_top_percent": {"O 2p": 48, "Br 4p": 38, "Zn 3d": 12, "the rest": 2}, "shares_within_0.3_eV_of_the_conduction_band_bottom_percent": {"Br 4p": 3, "O 2p": 2, "the rest": 95}, "shares_of_the_highest_filled_state_percent": {"O 2p": 74, "Zn 3d": 15, "Br 4p": 9, "the rest": 2}, "shares_of_the_lowest_empty_state_percent": {"Br 4p": 2, "O 2p": 1, "the rest": 97}}, "structure": {"cell": {"a": 4.986, "c": 29.466}, "sites": [["Rb", "3a", 0, 0, 0], ["Zn", "6c", 0, 0, 0.1902], ["B", "3b", 0, 0, 0.5], ["O", "9e", 0.2759, 0, 0.5], ["Br", "6c", 0, 0, 0.2717]], "relaxed_in": "r²SCAN", "starting_structure": "a calculated one from the Open Quantum Materials Database"}, "ground_state": {"method": "r²SCAN", "program": "our DFT code", "energy_above_hull_meV_per_atom": 0, "magnetic_order": "none"}, "notes_on_the_results": {"notes": ["The highest energy at which Rb 4p holds most of the states is −8.82 eV, and the next band begins 1.85 eV above that.", "The rest of the states lies in shells that aren't named, such as most elements' outer s, or in no orbital, as between the atoms. At the conduction-band bottom it is so large that the named shells are a poor description. Most metals' empty p shells aren't projected on, so their neighbours' counts and shares take in part of that weight."]}, "run_times": {"this_property": ["Our DFT code, r²SCAN single point with density of states (9 atoms, 6×6×6 k-mesh, 13×13×13 k-mesh for the density of states): 19 s on 16 vCPUs (AMD EPYC)."]}}